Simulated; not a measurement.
{"fragment": "CH2CCH", "formula": "C3H3", "face": "ε-TaN(10-11)", "about": "Part of a network of reactions for the thermal atomic layer deposition of TaN on itself. The slab was cut from the crystal at rev-vdW-DF2's lattice (a = 5.210, c = 2.913 Å), and is 9.2 Å thick, with its lowest 58% of atoms held and N outermost. In rev-vdW-DF2 it had the lowest surface energy of 12 endings with the film's own formula, of 4 low-index faces that aren't polar, each in its smallest cell. In rev-vdW-DF2's tests of this slab with Cl, CO and an adatom, a finer k-mesh than the energies' moved an energy of adsorption by up to 0.02 eV (0.7%), a wider cell (where the site was the same) by 0.006 eV (0.3%), and more held layers by 0.03 eV (1.1%), where the percentages are of those energies' mean size. Vibrations are taken on a rigid slab, so by the reduced mass the stretch of a bond to one of its N, other than H's, can be a quarter or more too low. The film is taken to be this form of the crystal, though it may grow in another, or be amorphous.", "method": "Plane-wave PAW DFT. rev-vdW-DF2 made the structures and vibrations, from starts that learned potentials proposed, and r²SCAN+rVV10, optB88-vdW and RPBE are single points on those structures. optB88-vdW is close kin to rev-vdW-DF2, so their agreement shows little, and RPBE has no dispersion, so it binds large fragments too weakly. A star marks what is adsorbed. Each fragment is alone in its cell on a clean face, where a film that grows is crowded and rough. Energies are electronic, with no zero-point energy unless they say so. The slab is Ta48N48, with its lowest 56 atoms held, in a cell of 1.12 nm² by 25 Å, with a dipole correction. Its k-mesh is 2×2 shifted for structures and 3×3 shifted for energies, which are extrapolated from a Gaussian smearing of 0.2 eV. Each energy had a search for lower electronic states. rev-vdW-DF2's also tested for a magnet, and the other methods have spin only where it found one. Free molecules and solids were relaxed in rev-vdW-DF2 too, in cells and meshes of their own, and each method has one cutoff for them and the slab. Atoms count as bonded within 1.22 times the sum of their covalent radii plus 0.1 Å, and hollows of different stacking aren't told apart. Wavenumbers are with the slab held still, so by the reduced mass the stretch of a bond to one of its atoms is too low, by up to about half where that atom is much the lighter.", "search": "The learned potential PET-MAD relaxed 112 starts, which were made by docking it at random sites. It then tried 64 changes to the lowest. Another learned potential relaxed 144 more starts. DFT relaxed 2 of the proposed structures.", "known_errors": ["Against 9 binding energies of H, O and small molecules on Ru, Rh and Ir, derived from measurements, the mean absolute error was 0.33 eV (29% of the mean size) in rev-vdW-DF2, 0.49 (43%) in r²SCAN+rVV10, 0.33 (29%) in optB88-vdW and 0.29 (25%) in RPBE. In rev-vdW-DF2, all of them were too strong. RPBE's error is mostly that of NH₃ and two alkanes, which it binds too weakly or not at all. In rev-vdW-DF2, 7 differences between them of over 0.2 eV (0.61 on average) were 25% off, and 100% had the right sign. So rev-vdW-DF2 missed our pass mark (0.2 eV and 25%, with differences under 50% off and 85% right in sign). Trends between faces are barely tested. No measured case had a halogen, a precursor or a large ligand, or was on Mo or a compound.", "A random 75 early fragments were searched again, about three times as hard and from another seed. In rev-vdW-DF2 that found a state over 0.1 eV lower (3% of a mean formation energy) in 6 of them, by at most 0.8 eV. The larger ones among them had had about 50 to 65 starts on PET-MAD, where later ones have 112."], "formation_energy_eV": {"reaction": "3 CH4(g) → CH2CCH* + 4.5 H2(g)", "rev-vdW-DF2": 1.45, "r²SCAN+rVV10": 1.6, "optB88-vdW": 1.4, "RPBE": 2.58, "range": "1.18 eV, 67% of their mean size (0.20 eV without RPBE)", "signs": "agree"}, "in_rev-vdW-DF2": {"bonded": "C to 2 Ta; C to 3 Ta; C to 1 Ta", "bonds_to_the_slab_Å": {"C1–Ta(s)": [2.16, 2.3], "C3–Ta(s)": [2.21, 2.59, 2.6], "C4–Ta(s)": [2.3]}, "own_bonds_Å": {"C1–H2": 1.1, "C1–C3": 1.45, "C3–C4": 1.46, "C4–H5": 1.1, "C4–H6": 1.1}, "bader_charge_e": -1.5, "bader_charges_e": {"C1": -0.71, "H2": 0.03, "C3": -0.54, "C4": -0.32, "H5": 0.02, "H6": 0.01}, "work_function_eV": {"clean": 4.28, "with_it": 4.42}, "d_band_centre_of_the_bonded_atoms_when_clean_eV": 0.9, "largest_move_of_a_slab_atom_Å": 0.13, "wavenumbers_cm-1": "195 253 325 382 425 481 605 650 732 864 918 1020 1133 1196 1397 2951 2959 3027", "poses_and_their_eV_above_it_on_the_structures_mesh": [["C to 2 Ta; C to 3 Ta; C to 1 Ta", 0.0], ["C to 3 Ta; C to 2 Ta; C to 1 Ta", 0.53]], "structure_Å": "C1 0.00 0.00 0.74; H2 0.70 -0.01 1.59; C3 -0.95 -1.09 0.63; C4 -0.98 -2.27 1.48; H5 -1.98 -2.65 1.75; H6 -0.28 -2.30 2.32; Ta(s) 0.87 -0.88 -1.21; Ta(s) -0.43 1.73 -0.48; Ta(s) -2.59 -0.89 -0.84; Ta(s) -0.41 -3.38 -0.45"}, "run_times": ["a search for a fragment's poses with the learned potential PET-MAD (102 atoms): 510 s on 16 vCPUs (Intel Xeon).", "relaxations with a learned potential, and not DFT (102 atoms): 22 s on one shared H100.", "rev-vdW-DF2 relaxation of a slab, 3 runs (96 to 102 atoms): 72 to 175 s each on 16 vCPUs (AMD EPYC).", "rev-vdW-DF2 single point on a slab, with a search for lower electronic states, 3 runs (96 to 102 atoms): 51 to 1,840 s each on 16 vCPUs (Intel Xeon).", "r²SCAN+rVV10 single point on a slab, with a search for lower electronic states, 2 runs (96 to 102 atoms): 514 to 748 s each on 16 vCPUs (Intel Xeon).", "optB88-vdW single point on a slab, with a search for lower electronic states, 2 runs (96 to 102 atoms): 78 to 176 s each on 16 vCPUs (AMD EPYC).", "RPBE single point on a slab, with a search for lower electronic states, 2 runs (96 to 102 atoms): 153 to 295 s each on 16 vCPUs (Intel Xeon).", "rev-vdW-DF2 force constants of an adsorbate by finite differences in the DFT code (102 atoms): 1,193 s on 16 vCPUs (AMD EPYC)."]}